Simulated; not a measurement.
{"formula": "CaAu3Ga2", "space_group": "C2/m", "property": "electric field gradients and quadrupole couplings", "method": {"name": "r²SCAN", "program": "dft", "known_error": "These runs use's own PAW data, which differ from the ground state's."}, "notes": ["The gradients are for atoms at rest. Vzz is the tensor's principal value of largest size. A coupling is the size of eQVzz/h, for the isotope's tabulated quadrupole moment Q (Stone, IAEA, INDC(NDS)-0833, 2021). A site's number counts its element's sites in the structure's order.", "Spin–orbit coupling is left out, which can move the gradients at and beside Au. In our tests it moved some heavy elements' by next to nothing, and Bi's in Bi₂Se₃ by over half."], "values": {"sites": {"Ca1": {"Vzz_1e21_V_per_m2": -2.37, "asymmetry": 0.77, "isotope": "43Ca", "quadrupole_coupling_size_MHz": 2.33, "highest_NQR_line_MHz": 0.468}, "Ca2": {"Vzz_1e21_V_per_m2": 1.33, "asymmetry": 0.23, "isotope": "43Ca", "quadrupole_coupling_size_MHz": 1.31, "highest_NQR_line_MHz": 0.279}, "Au1": {"Vzz_1e21_V_per_m2": 14.0, "asymmetry": 0.73, "Vzz_axis": "along b", "isotope": "197Au", "quadrupole_coupling_size_MHz": 185, "highest_NQR_line_MHz": 100}, "Au2": {"Vzz_1e21_V_per_m2": 13.1, "asymmetry": 0.35, "Vzz_axis": "at 82° to its shortest bond (to Ga)", "isotope": "197Au", "quadrupole_coupling_size_MHz": 173, "highest_NQR_line_MHz": 88.2}, "Au3": {"Vzz_1e21_V_per_m2": -10.8, "asymmetry": 0.45, "Vzz_axis": "at 32° to its shortest bond (to Ga)", "isotope": "197Au", "quadrupole_coupling_size_MHz": 143, "highest_NQR_line_MHz": 73.9}, "Au4": {"Vzz_1e21_V_per_m2": -19.2, "asymmetry": 0.8, "Vzz_axis": "towards a neighbouring Au", "isotope": "197Au", "quadrupole_coupling_size_MHz": 254, "highest_NQR_line_MHz": 140}, "Au5": {"Vzz_1e21_V_per_m2": -16.3, "asymmetry": 0.47, "Vzz_axis": "towards a neighbouring Au", "isotope": "197Au", "quadrupole_coupling_size_MHz": 216, "highest_NQR_line_MHz": 112}, "Ga1": {"Vzz_1e21_V_per_m2": -3.71, "asymmetry": 0.18, "isotope": "69Ga", "quadrupole_coupling_size_MHz": 15.3, "highest_NQR_line_MHz": 7.72}, "Ga2": {"Vzz_1e21_V_per_m2": -2.83, "asymmetry": 0.12, "isotope": "69Ga", "quadrupole_coupling_size_MHz": 11.7, "highest_NQR_line_MHz": 5.86}, "Ga3": {"Vzz_1e21_V_per_m2": 4.84, "asymmetry": 0.3, "isotope": "69Ga", "quadrupole_coupling_size_MHz": 20.0, "highest_NQR_line_MHz": 10.2}}}, "structure": {"cell": {"a": 17.074, "b": 4.221, "c": 10.336, "beta": 107.08}, "sites": [["Ca", "2a", 0, 0, 0], ["Ca", "4i", 0.1541, 0, 0.6958], ["Au", "2d", 0, 0.5, 0.5], ["Au", "4i", 0.044, 0, 0.3174], ["Au", "4i", 0.2218, 0, 0.3869], ["Au", "4i", 0.3292, 0, 0.0475], ["Au", "4i", 0.3813, 0, 0.8155], ["Ga", "4i", 0.2028, 0, 0.1287], ["Ga", "4i", 0.3628, 0, 0.5505], ["Ga", "4i", 0.4645, 0, 0.2286]], "relaxed_in": "r²SCAN", "starting_structure": "a calculated one from the Alexandria database"}, "ground_state": {"method": "r²SCAN", "program": "dft", "energy_above_hull_meV_per_atom": 22, "magnetic_order": "none"}, "notes_on_the_results": {"notes": ["By Löwdin's projections in the DFT code, Au1's d orbitals hold 9.63 electrons, and dxy + dx²−y² − (dxz + dyz)/2 − dz² is −0.12, with z along the axis of Vzz; Au4's d orbitals hold 9.61 electrons, and dxy + dx²−y² − (dxz + dyz)/2 − dz² is +0.03, with z along the axis of Vzz; Au5's d orbitals hold 9.63 electrons, and dxy + dx²−y² − (dxz + dyz)/2 − dz² is +0.05, with z along the axis of Vzz. These counts move charge from anions to cations, so they compare only between sites with like neighbours, and to about 0.03 electron. A positive imbalance makes Vzz more positive, but uneven p orbitals, which aren't counted, often outweigh it.", "The gradient at Au1, Au2, Au3, Au4 and Au5 is less sure than the known error says. Those of linear gold(I) were 11 to 38% too small, and those of square-planar gold(III) up to 1.9 mm/s off, most of all where the measured one is near zero.", "At Ca1, Ca2, Ga1, Ga2 and Ga3, a coarser mesh of k-points may change the gradient by up to a quarter, or by 0.04 × 10²¹ V/m² where it is small."]}, "run_times": {"this_property": ["r²SCAN single point with electric field gradients (18 atoms, 540 k-points): 2.9 min on 16 vCPUs (Intel Xeon).", "r²SCAN single point with electric field gradients on a coarser k-mesh as a check (18 atoms, 288 k-points): 2.9 min on 4 vCPUs (Intel Xeon).", "r²SCAN single point (18 atoms, 288 k-points): 39 s on 16 vCPUs (AMD EPYC).", "Together these used 69 vCPU-minutes."]}}